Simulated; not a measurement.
{"formula": "BaSrMgRh", "space_group": "R3m", "property": "Bader charges", "method": {"name": "r²SCAN+rVV10, with Bader's analysis of the density", "program": "our DFT code", "known_error": "In our tests on over 100 crystals, our DFT code's and VASP's mean charges of an element differed by 0.01 e in the median, and by about 0.3 e at most, in perchlorates, where our DFT code's match a calculation with all the electrons."}, "notes": ["A Bader charge is not an oxidation state: in a salt it's usually smaller, and in an alloy it also counts how the atoms share the space.", "Our own script averages the atoms' charges, and gives any maximum of the density on a bond between two like atoms of a non-metal or metalloid to those atoms.", "Electrons between the atoms, as in an electride, count as an atom's unless the density has a maximum there."], "caution": "The crystal's structure or ground state is in some doubt; see the notes after the results.", "structure": {"cell": {"a": 4.525, "c": 24.581}, "sites": [["Ba", "3a", 0, 0, 0], ["Sr", "3a", 0, 0, 0.1726], ["Mg", "3a", 0, 0, 0.7571], ["Rh", "3a", 0, 0, 0.4209]], "relaxed_in": "r²SCAN+rVV10", "starting_structure": "a calculated one from the Alexandria database"}, "values": {"mean_charges_e": {"Ba": 0.82, "Sr": 0.94, "Mg": 1.07, "Rh": -2.83}, "mean_basin_volumes_Å3": {"Ba": 44.2, "Sr": 37.4, "Mg": 13.3, "Rh": 50.3}}, "ground_state": {"method": "r²SCAN+rVV10", "program": "our DFT code", "energy_above_hull_meV_per_atom": 83, "magnetic_order": "ferromagnetic", "kind_of_order_is_decided_in_this_method": false}, "notes_on_the_results": {"notes": ["The remaining notes are on the crystal's structure and ground state.", "The magnetic order is undecided, since no order with opposed spins was tried. DFT often gives a metal weak moments that the real one lacks, so this one's may not be real."]}, "run_times": {"this_property": ["Our DFT code, r²SCAN+rVV10 single point with Bader charges (4 atoms, 1,728 k-points, spin-polarised): 68 s on 16 vCPUs (AMD EPYC)."]}}